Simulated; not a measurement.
{"series": "Knocking atoms off bare Cu(111), then modified (added Br: 12 in the cell, or 18.2 per nm²), along the normal", "what_changes": "the kicked atoms", "about": "These values are gathered from the members' own records, and the series may have further members that aren't given here. A pair of members is compared in the methods that have both. The methods disagree on it if two put it in opposite orders, each by more than any stated margin, and it's otherwise too close to tell if one is within that margin. Signs are counted likewise. A percentage is null where the mean size is within the margin. Agreement between methods doesn't show that they're right.", "quantities": [{"quantity": "the frozen removal energy, in eV", "methods_and_checks": ["In VASP, on few k-points. The energy to take the kicked atoms far away with every atom frozen, theirs and the slab's, as single points on the r²SCAN structure. The slab and the free atoms are each neutral, and each the lowest that a few starting spins led to. The other methods start from r²SCAN's electronic states, and only rVV10 has long-range dispersion. Nothing relaxes, so it's more than a desorption energy. It can't be measured."], "members": [{"member": "Br from atom 65, with 2 bonds to Cu", "note": "Its own record lists doubts.", "r²SCAN": 2.93, "r²SCAN+rVV10": 3.12, "PBEsol": 3.21, "RPBE": 2.29}, {"member": "Cu from atom 38, with 5 bonds to Br and Cu", "note": "Its own record lists doubts.", "r²SCAN": 5.04, "r²SCAN+rVV10": 5.23, "PBEsol": 5.09, "RPBE": 3.81}], "agreement": {"margin": 0.1, "all methods": {"on_each_member's_sign": {"agree": 2, "disagree": 0}, "on_each_pair's_order": {"agree": 1, "disagree": 0}}, "r²SCAN+rVV10 against r²SCAN": {"on_each_member's_sign": {"agree": 2, "disagree": 0}, "on_each_pair's_order": {"agree": 1, "disagree": 0}, "mean_difference": 0.19, "mean_absolute_difference_as_percent_of_the_mean_size": 4.8, "mean_absolute_difference_in_changes_between_members_as_percent_of_their_mean_size": 0.0}, "PBEsol against r²SCAN": {"on_each_member's_sign": {"agree": 2, "disagree": 0}, "on_each_pair's_order": {"agree": 1, "disagree": 0}, "mean_difference": 0.165, "mean_absolute_difference_as_percent_of_the_mean_size": 4.1, "mean_absolute_difference_in_changes_between_members_as_percent_of_their_mean_size": 10.9}, "RPBE against r²SCAN": {"on_each_member's_sign": {"agree": 2, "disagree": 0}, "on_each_pair's_order": {"agree": 1, "disagree": 0}, "mean_difference": -0.935, "mean_absolute_difference_as_percent_of_the_mean_size": 23.5, "mean_absolute_difference_in_changes_between_members_as_percent_of_their_mean_size": 28.0}}}]}